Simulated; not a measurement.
{"formula": "La3Al4Ge6", "space_group": "P-3m1", "property": "optical response and colour of a metal", "method": {"name": "r²SCAN", "program": "dft", "known_error": "In our tests on 21 metals, its reflectance near 633 nm missed the measured one by 4 percentage points in the median, but by 19 to 28 in copper, TiN and AuAl₂, and in an earlier test by 38 in VN."}, "notes": ["The spectrum is that of independent particles, without local fields or spin–orbit coupling. The free electrons' damping isn't calculated, but taken as 0.1 eV. The transitions between bands are smeared by 0.1 eV, and their lifetimes, which would smooth peaks and dips, are left out.", "A reflectance is a flat surface's at normal incidence, and the colour is that of its mirror reflection in daylight. They and ε are means over polarisations. The film is free-standing and has that mean ε, and the sunlight is AM1.5G. The sphere is far smaller than the wavelength, and a value for a range is a mean over photon energy. The dip is the lowest clear local minimum from 390 to 750 nm, and its place is only rough.", "r²SCAN misplaces the f levels of La, so the transitions from or to them are unreliable.", "The lowest plasmon is taken as the first energy at which ε₁ rises through zero with an ε₂ under 2, or under 5 if that zero is sharp. The strongest peak of energy loss can lie far higher. Over 8 eV ε₁ often grazes zero, so the plasmon can be many eV wide, and another zero could have counted. Its energy hasn't been tested against measurement."], "values": {"unscreened_plasma_energy_of_free_electrons_eV": 3.59, "least_unscreened_plasma_energy_over_polarisations_eV": 0.95, "polarisation_of_plasmon_and_onset": "across c", "lowest_plasmon_eV": 14.35, "interband_onset_eV": null, "reflectance_percent": {"450 nm": 47, "550 nm": 45, "633 nm": 43, "650 nm": 44}, "permittivity_at_633_nm": {"ε1": 6.4, "ε2": 14}, "dip_in_reflectance": {"wavelength_nm": 630, "reflectance_percent": 43}, "interband_ε2": {"0.5 eV": 48, "0.75 eV": 28, "1 eV": 18, "1.25 eV": 17, "1.5 eV": 20, "2 eV": 14, "3 eV": 16, "5 eV": 9.4}, "colour_CIELAB": {"L*": 73, "a*": -1, "b*": -2, "C*": 2}, "sunlight_absorbed_by_an_opaque_piece_percent": 49, "daylight_through_a_10_nm_film_percent": 27, "width_of_hyperbolic_range_eV": 0.11, "absorption_of_a_small_sphere_in_water_um2_per_um3": {"400 to 700 nm": 12, "700 to 1350 nm": 6.5}, "mean_interband_ε2_from_800_to_2500_nm": 25}, "structure": {"cell": {"a": 4.308, "c": 18.486}, "sites": [["La", "1a", 0, 0, 0], ["La", "2c", 0, 0, 0.3844], ["Al", "2d", "1/3", "2/3", 0.1385], ["Al", "2d", "1/3", "2/3", 0.7585], ["Ge", "2d", "1/3", "2/3", 0.2776], ["Ge", "2d", "1/3", "2/3", 0.5087], ["Ge", "2d", "1/3", "2/3", 0.8964]], "relaxed_in": "r²SCAN", "starting_structure": "a guess, made by putting other elements into another crystal's structure, and relaxing or resizing it with learned potentials"}, "ground_state": {"method": "r²SCAN", "program": "dft", "energy_above_hull_meV_per_atom": 3, "magnetic_order": "none"}, "notes_on_the_results": {"notes": ["The free electrons' plasma energy is 3.59 eV (4.3 across c and 0.9 along c). The plasmon is given for light polarised across c, where the crystal conducts best. That polarisation's ε₁ first rises through zero at 1.31 eV, but with an ε₂ of 17 that is too damped to count as a plasmon. The lowest zero that is sharp, or has little loss, is the plasmon at 14.35 eV.", "Up to 8 eV, the mean ε₂ of the transitions between bands has a local peak of 19 at 3.3 eV. For light polarised across c, the ε₂ of the transitions between bands is already over 1 at 0.3 eV, the lowest energy that is looked at, so no onset is given. A clear window, in which it stays under 1 just above the plasmon, is looked for only where the plasmon lies under 5 eV.", "The absorption of a small sphere of it in water has no strong, clear peak between 0.5 and 5 eV, but rises to 52 μm² per μm³ by 5 eV. The sphere's plasmon needs ε₁ near −3.5 and a small ε₂.", "From 0.3 eV, the lowest energy that is looked at, to 0.41 eV the crystal is hyperbolic: ε₁ is negative for one polarisation and positive for another, and in both larger in size than ε₂. The loss matters least at 0.36 eV, where ε is −116 + 86i across c and 55 + 38i along c. Its upper end is set by the positive ε₁, and just beyond it ε is 50 + 52i along c."]}, "run_times": {"this_property": ["r²SCAN single point with independent-particle optics (13 atoms, 300 k-points, 188 bands, k·p interpolation between the k-points): 2.4 min on 4 vCPUs (AMD EPYC)."]}}